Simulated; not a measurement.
{"formula": "CuGaTeSe", "space_group": "Cc", "property": "band gap's change with temperature", "method": {"name": "the non-adiabatic theory of Allen, Heine and Cardona, with r²SCAN's electrons and harmonic phonons from displaced atoms in a supercell, and a learned potential's thermal expansion", "program": "VASP 6.6.1, with our DFT code for the Born charges, the electronic permittivity and the expansion's effect on the gap; UPET 0.3.1 for the learned potentials; phonopy 4.13.0 to test the phonons; and our own scripts for the force constants, the longest polar waves, Fröhlich's estimate and the expansion", "known_error": "In our tests on tetrahedral group IV, III–V and II–VI semiconductors, 12 slopes near 300 K were typically 12% off measurement, mostly too gentle, and 15 zero-point shifts 40% off (most against the values in Miglio et al., arXiv:2011.12765), mostly too large in size, but other crystals may err far more: in LiH the method missed nearly all of the gap's measured fall from 0 to 300 K."}, "notes": ["Each shift, and each change of the cell, is from the static crystal, whose atoms are at rest. A band edge's shift is positive upward in energy. The edges' wave vectors are the ground state's, and a real or warm crystal may order its valleys otherwise. Excitons, spin–orbit coupling and the phonons' anharmonicity are left out.", "The thermal expansion is by the quasi-harmonic approximation to first order, in the learned potential PET-OMAD, on a structure that the potential relaxed and DFT didn't. Its strains are put on the cell that is given, and DFT gives their effect on the gap.", "Such potentials' expansions are typically 10 to 20% off measurement, and sometimes far more, and they often err on which axis expands more.", "The phonons were calculated in one supercell, of 64 atoms and with one wave vector for its electrons, and interpolated to a mesh of 16×16×14, with a correction for longer polar waves.", "The interpolation has the atoms' dipoles but not their quadrupoles, which overstates the piezoelectric coupling to sound, and can steepen the gap's fall by a few hundredths of a meV/K.", "With Te, spin–orbit coupling can change an edge and its shift.", "The vibrations are calculated without rVV10, in the cell that was relaxed with it.", "The real gap of some compounds of Cu widens with warming. If this is such a crystal, even the slope's sign may be wrong. After our tests, and with our DFT code, this method gave PbTe +0.03 meV/K in all and −0.08 at a fixed lattice, against a measured +0.3 to +0.5 (quoted in arXiv:1809.02643).", "Fröhlich's binding, αħω, is what the field of the polar phonons alone would give a carrier at its band edge, and is only for comparison. Its mass is the square of the mean of √m over directions and over the edge's bands, a polar phonon's energy from the edge.", "The gap at 300 K is the ground state's gap without spin–orbit coupling plus the shift, so it has that gap's error.", "The remaining notes are on the crystal's structure and ground state.", "r²SCAN+rVV10 puts Cu's and Ag's filled d levels too high, so such a compound's gap is typically 0.6 to 1.1 eV too narrow, and can close."], "structure": {"cell": {"a": 8.189, "b": 8.187, "c": 7.026, "beta": 125.01}, "sites": [["Cu", "4a", 0, 0.138, 0], ["Ga", "4a", 0.0242, 0.3854, 0.4995], ["Te", "4a", 0.1337, 0.1195, 0.7503], ["Se", "4a", 0.1417, 0.3725, 0.2492]], "relaxed_in": "r²SCAN+rVV10", "starting_structure": "a calculated one from the Open Quantum Materials Database"}, "values": {"slope_at_300_K_meV_per_K": -0.26, "zero_point_shift_meV": -43, "shift_at_300_K_meV": -96, "change_from_0_to_300_K_meV": -53, "band_gap_at_300_K_in_r²SCAN+rVV10_eV": 0.58, "by_vibrations_at_a_fixed_lattice": {"slope_at_300_K_meV_per_K": -0.12, "zero_point_shift_meV": -20, "shift_at_300_K_meV": -46}, "by_thermal_expansion": {"slope_at_300_K_meV_per_K": -0.14, "zero_point_shift_meV": -22, "shift_at_300_K_meV": -50}, "valence_edge_at_a_fixed_lattice": {"at": "Γ", "slope_at_300_K_meV_per_K": -0.03, "zero_point_shift_meV": 5, "shift_at_300_K_meV": -4}, "conduction_edge_at_a_fixed_lattice": {"at": "Γ", "slope_at_300_K_meV_per_K": -0.15, "zero_point_shift_meV": -15, "shift_at_300_K_meV": -50}, "frohlich_coupling": {"hole": 0.2, "electron": 0.099}, "frohlich_binding_meV": {"hole": 6, "electron": 3}, "frohlich_mass_m_e": {"hole": 0.35, "electron": 0.081}, "mean_electronic_permittivity": 10.6, "mean_static_permittivity": 12.8, "mean_polar_phonon_meV": 28, "mean_phonon_meV": 18, "rms_displacement_along_one_axis_pm": {"Cu": {"0 K": 5.2, "300 K": 12.4}, "Ga": {"0 K": 4.4, "300 K": 10.2}, "Se": {"0 K": 4.2, "300 K": 9.7}, "Te": {"0 K": 3.8, "300 K": 9.6}}, "volume_change_in_a_learned_potential_percent": {"0 K": 0.45, "300 K": 0.96}, "axes_change_at_300_K_in_a_learned_potential_percent": {"a": 0.44, "b": 0.38, "c": 0.29}}, "measured": ["Measured on CuGaSeTe (I-42d): band gap 1.5 eV (film, optical transmittance and reflectance).", "Measured on CuGaSeTe (I-42d): band gap 1.4 eV (film, optical transmittance and reflectance)."], "ground_state": {"method": "r²SCAN+rVV10", "program": "our DFT code", "energy_above_hull_meV_per_atom": 14, "band_gap_eV": 0.67, "band_gap_with_spin_orbit_eV": 0.59, "magnetic_order": "none"}, "notes_on_the_results": {"notes": ["A second learned potential, PET-MAD, gives its own expansion, likewise of a structure that it relaxed, which moves the gap by −19 meV at 0 K and −43 meV at 300 K, with a slope of −0.122 meV/K.", "Halving that mesh moves the shifts at 0 and 300 K by 5 and 2 meV, and the slope by 0.01 meV/K.", "In VASP's runs for the vibrations, the gap between the wave vectors of the ground state's edges is 0.69 eV before any shift."]}, "run_times": {"this_property": ["Our DFT code, r²SCAN single point (8 atoms, 200 k-points): 16 s on 4 vCPUs (AMD EPYC).", "Our DFT code, r²SCAN DFPT permittivity and Born charges with their ground state (8 atoms, 200 k-points, further k-points of its own for the field's response): 4.3 min on 16 vCPUs (AMD EPYC).", "The learned potential PET-OMAD, relaxation, and quasi-harmonic phonons in supercells (8-atom unit cell): 2.6 min on 4 vCPUs (AMD EPYC).", "Our DFT code, r²SCAN+rVV10 single point, 7 runs (8 atoms, 200 k-points): 23 to 26 s each on 4 vCPUs (AMD EPYC), summing to 2.9 min.", "Our DFT code, r²SCAN+rVV10 single point with band energies, 7 runs (8 atoms, 128 k-points, bands at 59 k-points): 9 to 14 s each on 16 vCPUs (AMD EPYC), summing to 83 s.", "The learned potential PET-MAD, relaxation, and quasi-harmonic phonons in supercells (8-atom unit cell): 3.3 min on 4 vCPUs (AMD EPYC)."]}}